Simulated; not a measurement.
{"material": "amorphous Si₇₁Al₂₉ oxide", "nominal_atomic_percent": {"Al": 10.16, "O": 64.97, "Si": 24.87}, "how_its_cells_were_made": "The learned potential PET-MAD-S 1.6 cooled 6 melts of about 99 atoms (starting temperature 4100 to 4500 K) at 90 to 99 K/ps, with its pressure corrected to DFT's, to 45% of their starting temperature, and then to 300 K in a few ps. VASP, in r²SCAN+rVV10 without spin, then relaxed each glass's atoms and volume at 0 K. Springs kept the hot anions from pairing. So fast a quench leaves more disorder than a real glass has, and the composition may really crystallise or unmix.", "cell": "Number 5 of 6. One cell's values scatter about the glass's.", "atoms_in_the_cell": {"Al": 10, "O": 65, "Si": 25}, "structure": {"method": "A learned potential's quench, last relaxed in r²SCAN+rVV10 by our DFT code.", "cubic_cell_side_angstrom": 11.329, "positions_angstrom": {"Al": [[6.15, 6.25, 7.51], [6.56, 1.16, 9.48], [0.42, 5.36, 0.64], [9.98, 4.39, 10.05], [4.97, 5.09, 2.12], [10.6, 1.24, 5.22], [6.45, 6.03, 0.33], [3.36, 2.29, 7.53], [8.78, 5.37, 7.74], [0.27, 3.61, 3.44]], "O": [[3.02, 1.38, 3.4], [9.7, 0.86, 3.44], [3.13, 2.48, 5.83], [2.01, 9.39, 0.3], [2.08, 3.83, 3.87], [1.1, 6.87, 0.31], [9.66, 3.83, 8.3], [4.66, 9.16, 0.62], [3.7, 10.58, 9.98], [7.52, 2.17, 8.08], [0.76, 5.08, 2.35], [4.08, 9.49, 7.54], [9.89, 1.48, 9.21], [10.05, 5.05, 0.58], [3.11, 3.47, 10.77], [8.77, 3.02, 2.07], [2.97, 8.8, 5.18], [9.04, 8.57, 9.77], [7.56, 5.23, 1.36], [9.35, 5.98, 9.38], [9.82, 9.46, 3.47], [5.89, 5.95, 5.84], [4.44, 2.51, 1.49], [3.31, 0.61, 7.81], [3.42, 0.09, 1.15], [9.81, 1.05, 0.66], [7.53, 10.74, 4.36], [0.88, 8.44, 3.48], [11.04, 11.0, 5.61], [5.43, 0.43, 2.84], [5.87, 9.13, 2.95], [0.55, 4.27, 10.42], [0.38, 8.47, 9.7], [9.49, 5.76, 6.27], [0.69, 2.1, 4.64], [2.67, 7.31, 7.31], [10.32, 9.83, 7.89], [2.93, 7.75, 9.9], [5.55, 2.24, 10.41], [3.29, 5.27, 1.96], [5.3, 4.62, 0.37], [5.48, 4.53, 3.63], [8.59, 3.54, 10.77], [10.37, 10.61, 10.42], [2.0, 2.94, 8.43], [7.07, 4.69, 7.92], [10.31, 4.23, 4.32], [7.84, 0.43, 10.36], [6.71, 3.42, 5.72], [5.77, 11.3, 8.55], [7.91, 5.3, 4.23], [7.69, 7.06, 7.93], [2.3, 6.4, 4.2], [10.04, 6.84, 3.88], [3.42, 8.19, 2.69], [7.87, 10.73, 2.03], [0.0, 2.51, 2.14], [4.84, 6.47, 8.57], [1.46, 9.67, 7.11], [5.48, 6.83, 1.64], [4.99, 2.98, 7.78], [7.07, 7.02, 10.47], [2.45, 5.4, 9.07], [9.65, 1.91, 6.48], [10.88, 8.44, 5.73]], "Si": [[8.67, 4.18, 0.93], [2.38, 8.01, 3.91], [8.26, 7.24, 9.46], [9.24, 2.28, 7.97], [2.22, 5.26, 3.09], [6.46, 3.27, 7.31], [1.58, 8.1, 10.74], [6.53, 10.61, 3.03], [2.03, 3.97, 9.63], [4.24, 10.85, 8.46], [3.27, 6.73, 8.7], [9.44, 5.53, 4.69], [2.81, 8.84, 6.8], [10.41, 9.36, 9.43], [3.44, 10.14, 0.14], [9.4, 0.57, 10.5], [4.86, 8.33, 1.98], [2.33, 2.31, 4.53], [9.9, 1.86, 2.02], [6.48, 4.82, 4.84], [4.61, 3.15, 11.3], [11.27, 9.76, 6.59], [8.84, 10.71, 3.36], [4.08, 1.1, 2.21], [10.72, 8.27, 4.14]]}}, "density": {"method": "The volume that VASP's r²SCAN+rVV10 gave after the learned potential's quench.", "known_error": "It was 4% from the measured density (root mean square) in 45 oxide glasses and dense films.", "g_per_cm3": 2.3}, "thermal_conductivity": {"method": "Calculated by the harmonic theory of Allen and Feldman, in r²SCAN+rVV10 without spin, by our plane-wave PAW DFT code. That relaxed the cell's atoms again at its volume, to 0.003 eV/Å, and found its force constants by perturbation theory, at 500 eV and Γ. They were interpolated to 4×4×4 wavevectors, with the long-ranged forces of the Born charges. A mode's diffusivity sums its couplings to the others by the heat flux, and we gave that sum's delta function a Gaussian's standard deviation of 1.5 meV, which is four spacings of the lower half of the modes. The modes have Bose–Einstein statistics, and the structure is frozen at every temperature. Anharmonicity, the long free paths of sound waves, any electrons' heat and a film's interfaces are left out.", "known_error": "It usually reads low, and it failed its check on films. For about 55 bulk oxide glasses at room temperature, it gave a median 0.8 of the measured value, and 0.65 to 1.1 for eight in ten. About a quarter of those were measured as diffusivities, which we multiplied by our own heat capacities. For 19 oxide and nitride films the median was 0.8 too, but that range was 0.5 to 1.6, and it predicted the changes between one laboratory's films no better than assuming none. In–Zn and In–Ga–Zn oxides read 0.45 to 0.75, and no oxide of Hf or Zr could be checked. Other temperatures are nearly unchecked, and the cold values can be much lower still, as Si₃N₄'s was at 100 K.", "at_300_k_w_per_m_k": 0.929, "along_x_y_and_z_at_300_k_w_per_m_k": [0.968, 0.941, 0.878], "by_temperature_w_per_m_k": {"100 K": 0.453, "150 K": 0.637, "200 K": 0.766, "250 K": 0.859, "300 K": 0.929, "400 K": 1.02, "500 K": 1.08, "600 K": 1.12}}, "dielectric_response": {"method": "Perturbation theory in r²SCAN+rVV10 by our DFT code, on a shifted 2×2×2 mesh, with the ions' part from the harmonic modes at Γ. One soft mode can dominate that part in a cell.", "known_error": "These weren't themselves checked against measurements. In 356 oxide cells both constants were a median 2% above those of a method in VASP, whose static constant erred by about 25% against measured oxides. That one was 1.6 to 1.8 times too high for five of nine films with much La or Zr, and only 0.4 to 0.6 of the four highest measured constants, those of Nb₂O₅, SrTa₂O₆, LaLuO₃ and a bismuth borate.", "electronic_dielectric_constant": 2.21, "static_dielectric_constant": 4.27, "mean_born_charges_e": {"Al": 2.67, "O": -1.63, "Si": 3.17}}, "run_times": ["r²SCAN+rVV10 relaxation, perturbation theory with a field and Allen–Feldman sums in our DFT code (100 atoms): 471 s on 16 vCPUs (AMD EPYC)."]}